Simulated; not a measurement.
{"title": "On CuCl₂(001), one Cu atom takes 2 CH₃COO in exchange for the surface's halide", "sort": "ligand exchange", "process": "A model of a step in thermal atomic layer etching. Materials and reagents are varied systematically, so this pair needn't be a known or workable etch.", "surface": "CuCl₂(001). The reacting atom is one of the top Cu atoms, chosen for its low coordination. It starts with 4 Cl as neighbours, of which no Cl is terminal.", "notation": "Each energy is that of its equation's right side less the left, so it's negative where energy is released. What isn't in square brackets is a gas.", "series": [{"series": "On chlorides, heavier halides and chlorinated surfaces, a metal atom takes 2 CH₃COO in exchange for the surface's halide", "what_changes": "the surface", "here": "CuCl₂(001)"}, {"series": "On CuCl₂(001), one Cu atom takes 2 of an anionic ligand in exchange for the surface's halide", "what_changes": "the ligand", "here": "CH₃COO"}, {"series": "On CuCl₂(001), one Cu atom takes one CH₃COO after another", "what_changes": "their number", "here": 2}, {"series": "On chlorides, heavier halides and chlorinated surfaces, a metal atom takes as many CH₃COO as its valence", "what_changes": "the surface", "here": "CuCl₂(001)"}], "method": {"slab": "The slab was cut from the crystal, at r²SCAN+rVV10's lattice, as a stoichiometric and nonpolar one whose ending the learned potential PET-MAD chose. Both its sides were relaxed in r²SCAN+rVV10 before its lowest atoms were held. Its ions start in high spin, all parallel. The searches for lower electronic states keep that order, and no Hubbard U is used. For this record DFT relaxed all but the 30 held atoms of the slab's 90 (Cu₃₀Cl₆₀), in a periodic cell of 13.04 by 13.04 Å at 101° (1.67 nm²) that is 27.5 Å high.", "dft": "Plane-wave PAW DFT in our DFT code, with a cutoff of 570 eV (around which the plane waves fade out), the Γ point alone, Gaussian smearing of 0.02 eV and a dipole correction. Each gas is one molecule in a box, at the same cutoff. Structures were converged on r²SCAN+rVV10's own forces, to 0.03 eV/Å unless a doubt says otherwise, by our optimiser, in which a learned potential only chooses the next point. Each energy is then a single point with a search for lower electronic states, magnetic ones included. The values in HSE06-D3(BJ), rev-vdW-DF2 and RPBE are such single points on r²SCAN+rVV10's structures, and not those methods' own minima or saddles. RPBE has no dispersion term, so can put a state that dispersion binds, as it does a large adsorbed molecule, far too high.", "search": "Each changed surface was searched with the potential PET-MAD-S 1.6, learned from r²SCAN without spin, with D3(BJ) added, in 144 to 480 relaxations from random starts, short hot dynamics, ligands placed anew and hops of anions. The lowest forms were then annealed and ranked again by a second learned potential, for further starts. Only forms in which every ligand is whole and bonded to the reacting atom, and no other metal atom has moved by over 1.6 Å, were counted. Those counts include a deeper search, from new starts and with more moves of anions, for the surface with 2 CH₃COO on its Cu atom and 2 Cl fewer and the surface without its Cu atom and 2 Cl. The vacancy was also searched without the limit on moves, which gained 0.1 eV at most. Molecules' shapes and spins were searched with the learned potential OrbMol-v2. DFT relaxed the lowest one or few of each, and its own lowest is given. A lower form may exist.", "crystal": "The bulk crystal is CuCl₂ in the space group C2/m, relaxed in r²SCAN+rVV10, with a 7×7×4 mesh of k-points. It starts as a ferromagnet, and its largest moment in μB ends at 0.7 in HSE06-D3(BJ), 0.5 in RPBE, 0.5 in rev-vdW-DF2 and 0.6 in r²SCAN+rVV10."}, "known_errors": ["This sort missed our check against the temperatures at which chlorosilanes and TiCl₄ begin to etch fluoride powders, which tests only an order. Over 17 cases, the energy of an atom's whole removal from one flat face in r²SCAN+rVV10 put 28 of 38 like pairs (74%) in the measured order, where the mark was 75% and chance gives 50%. Those cases rest on seven slabs, and no other ligand or sort of surface was tested.", "A search with twice the effort and another seed led DFT to a form of one of the changed surfaces over 0.1 eV lower in 11 of 46 repeated cases (by up to 1.33 eV). Those repeats were made without any deeper search. On halides, slabs with 1.5 to 2.1 times the atoms changed 12 cases' energies by 0.076 eV on average (2.1% of their mean size), and by at most 0.22. VASP, on the same structures and where it found the same total moments, changed 26 cases' energies by 0.035 eV on average (1.3% of their mean size), and by at most 0.18. A finer k-mesh changed 24 cases' energies by 0.007 eV on average (0.2% of their mean size), and by at most 0.08.", "With two or more ligands on the atom, one search alone can miss a far lower form. ", "Molecules and crystals passed our check of the changes between like cases, against measured or tabulated enthalpies, which include the vibrations that these energies lack. r²SCAN+rVV10's mean errors, with their shares of the enthalpies' mean size, were 0.17 eV (5%) for 19 sublimations of halides, 0.10 eV (9%) for 13 gaseous dimers and adducts, 0.31 eV (33%) for 9 gas reactions that each exchange two to four F for Cl (half of it from InF₃ alone) and 0.33 eV (35%) for 4 reactions that form gaseous acetylacetonates. In the first two groups its values mostly lie above the enthalpies. On r²SCAN+rVV10's structures the four shares were 4, 8, 50 and 52% in HSE06-D3(BJ); 11, 10, 39 and 46% in rev-vdW-DF2; 43, 42, 41 and 53% in RPBE; 4, 5, 35 and 24% in ωB97M-V.", "Energies are electronic ones, extrapolated to no smearing, with no zero-point, thermal or entropy terms and no spin–orbit coupling. They hold for this slab and coverage, and the slab's size wasn't varied for this case.", "These are differences between minima. No barrier was calculated, nor any decomposition of the ligands, and each gas is the one written molecule, though some would condense or form larger ones."], "values": [{"quantity": "energy to take up the last ligand from its acid", "definition": "[the surface with 1 CH₃COO on its Cu atom and 1 Cl fewer] + CH₃COOH → [the surface with 2 CH₃COO on its Cu atom and 2 Cl fewer] + HCl", "eV": {"r²SCAN+rVV10": 0.41, "HSE06-D3(BJ)": 0.56, "rev-vdW-DF2": 0.53, "RPBE": 1.02}, "agreement": "The 3 methods with dispersion agree on the sign, and span 0.15 eV, or 37% of r²SCAN+rVV10's value. RPBE, without dispersion, has the same sign as r²SCAN+rVV10."}, {"quantity": "energy for the atom to leave with its ligands", "definition": "[the surface with 2 CH₃COO on its Cu atom and 2 Cl fewer] → [the surface without its Cu atom and 2 Cl] + Cu(CH₃COO)₂", "eV": {"r²SCAN+rVV10": 2.68, "HSE06-D3(BJ)": 2.6, "rev-vdW-DF2": 1.94, "RPBE": -0.38}, "agreement": "The 3 methods with dispersion agree on the sign, and span 0.74 eV, or 28% of r²SCAN+rVV10's value. RPBE, without dispersion, has the opposite sign to r²SCAN+rVV10."}, {"quantity": "energy for the atom to leave as its plain halide", "definition": "[the starting surface] → [the surface without its Cu atom and 2 Cl] + CuCl₂", "eV": {"r²SCAN+rVV10": 3.57, "HSE06-D3(BJ)": 3.71, "rev-vdW-DF2": 2.79, "RPBE": 1.26}, "agreement": "The 3 methods with dispersion agree on the sign, and span 0.92 eV, or 26% of r²SCAN+rVV10's value. RPBE, without dispersion, has the same sign as r²SCAN+rVV10."}, {"quantity": "energy of the whole removal from this site", "definition": "[the starting surface] + 2 CH₃COOH → [the surface without its Cu atom and 2 Cl] + Cu(CH₃COO)₂ + 2 HCl", "eV": {"r²SCAN+rVV10": 3.59, "HSE06-D3(BJ)": 3.81, "rev-vdW-DF2": 3.07, "RPBE": 1.73}, "agreement": "The 3 methods with dispersion agree on the sign, and span 0.74 eV, or 21% of r²SCAN+rVV10's value. RPBE, without dispersion, has the same sign as r²SCAN+rVV10."}, {"quantity": "energy of the whole removal from the bulk crystal", "definition": "[one Cu atom's share of the bulk crystal] + 2 CH₃COOH → Cu(CH₃COO)₂ + 2 HCl", "eV": {"r²SCAN+rVV10": 2.04, "HSE06-D3(BJ)": 2.22, "rev-vdW-DF2": 1.84, "RPBE": 1.0}, "agreement": "The 3 methods with dispersion agree on the sign, and span 0.38 eV, or 19% of r²SCAN+rVV10's value. RPBE, without dispersion, has the same sign as r²SCAN+rVV10."}], "notes": ["In 4 of the slabs the program warned of a lower magnetic state than the order that is kept.", "In RPBE and rev-vdW-DF2 a slab has next to no gap where r²SCAN+rVV10 gives it one, so those values are less sure.", "HSE06-D3(BJ)'s values are less sure, since the program warned of the surface without its Cu atom and 2 Cl (lower energy magnetic state).", "rev-vdW-DF2's values are less sure, since the program warned of the starting surface, the surface with 1 CH₃COO on its Cu atom and 1 Cl fewer, the surface with 2 CH₃COO on its Cu atom and 2 Cl fewer, the surface without its Cu atom and 2 Cl and CuCl₂ (lower energy magnetic state, fractionally occupied shell).", "RPBE's values are less sure, since the program warned of the starting surface, the surface with 1 CH₃COO on its Cu atom and 1 Cl fewer, the surface with 2 CH₃COO on its Cu atom and 2 Cl fewer, the surface without its Cu atom and 2 Cl and CuCl₂ (lower energy magnetic state, changed orbitals)."], "states": {"about": "All of these are r²SCAN+rVV10's, unless a key names another method. An atom's number is its place in the cell, and a bonded neighbour is any atom within about 1.3 times the sum of the covalent radii. Atoms' moments are Hirshfeld's. A slab's gap and edges are those of the whole thin slab at its k-points, surface states and underside included, so they aren't the material's own. Where a molecule has no bound empty level, its LUMO is a state of its box. The dipole is the whole cell's, and is positive where its positive end is on top. Numbers differ from state to state. Positions are those of the reacting atom, its ligands and their bonded neighbours, or of the atoms around a vacancy, with the vacuum along +z.", "each": [{"state": "the starting surface", "formula": "Cu₃₀Cl₆₀", "bonded_neighbours_Å": {"Cu22": "Cl46 2.28, Cl54 2.28, Cl73 2.28, Cl81 2.28"}, "bonds_that_tie_it_to_the_surface_Å": {"Cu22": [2.28, 2.28, 2.28, 2.28]}, "bader_charges_e": {"Cu22": 1.01}, "moments_muB": {"cell": 30.0, "Cu22": 0.58, "sizes on the other Cu": "0.58 to 0.58"}, "gap_eV": {"r²SCAN+rVV10": 0.87, "HSE06-D3(BJ)": 2.53}, "band_edges_from_the_vacuum_eV": {"r²SCAN+rVV10": {"highest_filled": -7.12, "lowest_empty": -6.25}, "HSE06-D3(BJ)": {"highest_filled": -7.99, "lowest_empty": -5.46}}, "dipole_e_Å": 0.0, "positions_Å": "Cu22 5.84 7.99 13.11; Cl46 7.50 8.77 11.75; Cl54 5.40 6.21 11.75; Cl73 6.27 9.77 14.47; Cl81 4.18 7.21 14.47"}, {"state": "the surface with 1 CH₃COO on its Cu atom and 1 Cl fewer", "formula": "Cu₃₀C₂H₃O₂Cl₅₉", "other_starts_relaxed_by_dft_lie_higher_by_eV": [0.0, 0.0, 0.14], "bonded_neighbours_Å": {"Cu22": "O93 1.93, Cl54 2.28, Cl80 2.29, Cl46 2.29"}, "bonds_that_tie_it_to_the_surface_Å": {"Cu22": [2.28, 2.29, 2.29]}, "ligands'_bonds_to_metal_atoms_Å": ["CH₃COO: O90–Cu18 1.96, O93–Cu22 1.93"], "rise_from_its_starting_place_Å": 0.38, "bader_charges_e": {"Cu22": 1.07, "O90": -1.25, "O93": -1.18, "sum over the ligands": -0.59}, "moments_muB": {"cell": 30.0, "Cu22": 0.6, "sizes on the other Cu": "0.57 to 0.60"}, "gap_eV": {"r²SCAN+rVV10": 0.86, "HSE06-D3(BJ)": 2.53}, "dipole_e_Å": 0.35}, {"state": "the surface with 2 CH₃COO on its Cu atom and 2 Cl fewer", "formula": "Cu₃₀C₄H₆O₄Cl₅₈", "other_starts_relaxed_by_dft_lie_higher_by_eV": [0.0, 0.05, 0.06], "bonded_neighbours_Å": {"Cu22": "O99 1.95, O92 2.19, Cl46 2.26, Cl54 2.30, Cl79 2.31"}, "bonds_that_tie_it_to_the_surface_Å": {"Cu22": [2.26, 2.3, 2.31]}, "ligands'_bonds_to_metal_atoms_Å": ["CH₃COO: O89–Cu6 1.93, O92–Cu10 1.93, O92–Cu22 2.19", "CH₃COO: O96–Cu18 1.96, O99–Cu22 1.95"], "rise_from_its_starting_place_Å": 0.31, "bader_charges_e": {"Cu22": 1.11, "O89": -1.18, "O92": -1.26, "O96": -1.25, "O99": -1.2, "sum over the ligands": -1.19}, "moments_muB": {"cell": 30.0, "Cu22": 0.61, "sizes on the other Cu": "0.57 to 0.60"}, "gap_eV": {"r²SCAN+rVV10": 0.85, "HSE06-D3(BJ)": 2.52}, "band_edges_from_the_vacuum_eV": {"r²SCAN+rVV10": {"highest_filled": -6.4, "lowest_empty": -5.55}, "HSE06-D3(BJ)": {"highest_filled": -7.28, "lowest_empty": -4.76}}, "dipole_e_Å": 0.67, "positions_Å": "Cu6 9.73 7.08 13.52; Cu10 7.20 4.57 13.08; Cu18 7.74 10.73 13.03; Cu22 5.99 7.71 13.42; Cl46 7.46 8.75 12.04; Cl54 5.36 6.25 11.76; Cl79 4.01 7.17 14.48; O89 9.05 6.46 15.21; C90 7.85 6.13 15.34; C91 7.31 5.82 16.70; O92 7.07 6.03 14.33; H93 8.00 6.15 17.48; H94 6.33 6.29 16.80; H95 7.17 4.74 16.76; O96 6.17 10.56 14.19; C97 6.25 9.80 15.21; C98 6.05 10.40 16.56; O99 6.48 8.57 15.10; H100 6.79 11.19 16.71; H101 5.07 10.87 16.58; H102 6.12 9.65 17.34"}, {"state": "CH₃COOH", "formula": "C₂H₄O₂", "bonded_neighbours_Å": {"H1": "O2 0.97"}, "bader_charges_e": {"H1": 0.59, "O5": -1.23}}, {"state": "HCl", "formula": "HCl", "bonded_neighbours_Å": {"H1": "Cl2 1.28"}, "bader_charges_e": {"H1": 0.29, "Cl2": -0.29}}, {"state": "the surface without its Cu atom and 2 Cl", "formula": "Cu₂₉Cl₅₈", "other_starts_relaxed_by_dft_lie_higher_by_eV": [0.18, 0.59], "bonded_neighbours_Å": {"Cl53": "Cu24 2.13, Cu10 2.65", "Cl45": "Cu18 2.13, Cu6 2.65", "Cu24": "Cl53 2.13, Cl84 2.23, Cl61 2.26, Cl81 2.55", "Cu18": "Cl45 2.13, Cl69 2.23, Cl39 2.26, Cl70 2.55", "Cu10": "Cl54 2.27, Cl51 2.28, Cl62 2.29, Cl59 2.32, Cl53 2.65", "Cu6": "Cl54 2.27, Cl51 2.28, Cl46 2.29, Cl43 2.32, Cl45 2.65"}, "moments_muB": {"cell": 29.0, "sizes on the other Cu": "0.57 to 0.59"}, "gap_eV": {"r²SCAN+rVV10": 0.5, "HSE06-D3(BJ)": 2.05}, "dipole_e_Å": 0.07, "positions_Å": "Cu6 9.26 7.32 13.03; Cu10 7.19 4.78 13.03; Cu18 7.91 10.75 12.78; Cu24 3.55 5.42 12.78; Cl45 7.45 8.87 11.88; Cl53 5.30 6.25 11.88"}, {"state": "Cu(CH₃COO)₂", "formula": "CuC₄H₆O₄", "bonded_neighbours_Å": {"Cu1": "O12 1.96, O5 1.96, O2 1.96, O9 1.96, C10 2.30, C3 2.30"}, "bader_charges_e": {"Cu1": 1.15, "O2": -1.19, "O5": -1.19, "O9": -1.18, "O12": -1.19}, "moments_muB": {"molecule": 1.0, "Cu1": 0.6}, "homo_lumo_gap_eV": {"r²SCAN+rVV10": 1.9, "HSE06-D3(BJ)": 4.13}, "positions_Å": "Cu1 9.88 8.03 9.62; O2 10.50 8.51 11.42; C3 11.66 8.13 11.07; C4 12.80 8.16 12.02; O5 11.79 7.70 9.88; H6 13.74 8.31 11.48; H7 12.66 8.94 12.77; H8 12.86 7.20 12.53; O9 9.26 7.55 7.82; C10 8.10 7.93 8.17; C11 6.94 7.84 7.25; O12 7.96 8.36 9.36; H13 6.38 8.78 7.27; H14 7.26 7.62 6.23; H15 6.27 7.06 7.59"}, {"state": "CuCl₂", "formula": "CuCl₂", "bonded_neighbours_Å": {"Cu1": "Cl2 2.03, Cl3 2.03"}, "bader_charges_e": {"Cu1": 0.87, "Cl3": -0.43}, "moments_muB": {"molecule": 1.0, "Cu1": 0.49, "Cl2": 0.26, "Cl3": 0.26}}]}, "run_times": ["r²SCAN+rVV10 relaxation in our DFT code, with the learned potential PET-MAD choosing the steps, 16 runs (87 to 102 atoms): 189 to 1,261 s each on 16 vCPUs (AMD EPYC, Intel Xeon).", "r²SCAN+rVV10 single point in our DFT code, with a search for lower electronic states, 16 runs (87 to 102 atoms): 120 to 664 s each on 16 vCPUs (AMD EPYC, Intel Xeon, Intel Xeon 6975P-C).", "search for low forms with the learned potential PET-MAD and D3(BJ), 7 runs (87 to 102 atoms): 953 to 2,395 s each on 16 vCPUs (AMD EPYC).", "search for low forms with the learned potential PET-MAD and D3(BJ) (90 atoms): 885 s on 32 vCPUs (Intel Xeon).", "rev-vdW-DF2 single point in our DFT code, with a search for lower electronic states, 5 runs (87 to 102 atoms): 92 to 504 s each on 16 vCPUs (AMD EPYC, Intel Xeon).", "RPBE single point in our DFT code, with a search for lower electronic states, 5 runs (87 to 102 atoms): 75 to 314 s each on 16 vCPUs (AMD EPYC, Intel Xeon, Intel Xeon 6975P-C).", "HSE06-D3(BJ) single point in our DFT code, with a search for lower electronic states, 3 runs (87 to 90 atoms): 19 to 24 s each on one H200.", "anneals by molecular dynamics, and relaxations with a learned potential, and not DFT, 4 runs (87 to 102 atoms): 73 to 112 s each on one shared H100.", "HSE06-D3(BJ) single point in our DFT code, with a search for lower electronic states, 2 runs (96 to 102 atoms): 21 to 26 s each on one H100.", "search for a molecule's low forms with the learned potential OrbMol-v2, 4 runs (2 to 15 atoms): 9 to 41 s each on 8 vCPUs (AMD EPYC, Intel Xeon).", "r²SCAN+rVV10 relaxation of a molecule in our DFT code, with the learned potential OrbMol-v2 choosing the steps, 4 runs (2 to 15 atoms): 13 to 198 s each on 16 vCPUs (AMD EPYC, Intel Xeon).", "r²SCAN+rVV10 single point of a molecule in our DFT code, with a search for lower electronic states, 3 runs (2 to 8 atoms): 37 to 78 s each on 8 vCPUs (AMD EPYC).", "rev-vdW-DF2 single point of a molecule in our DFT code, with a search for lower electronic states, 3 runs (2 to 8 atoms): 21 to 66 s each on 8 vCPUs (AMD EPYC).", "RPBE single point of a molecule in our DFT code, with a search for lower electronic states, 3 runs (2 to 8 atoms): 9 to 74 s each on 8 vCPUs (AMD EPYC).", "HSE06-D3(BJ) single point of a molecule in our DFT code, with a search for lower electronic states, 2 runs (2 to 8 atoms): 17 to 28 s each on 8 vCPUs (AMD EPYC).", "ωB97M-V single point of a molecule in our DFT code, with a search for lower electronic states, 2 runs (2 to 8 atoms): 60 to 117 s each on 8 vCPUs (AMD EPYC).", "r²SCAN+rVV10 single point of a molecule in our DFT code, with a search for lower electronic states (15 atoms): 108 s on 16 vCPUs (Intel Xeon).", "rev-vdW-DF2 single point of a molecule in our DFT code, with a search for lower electronic states (15 atoms): 62 s on 16 vCPUs (Intel Xeon).", "RPBE single point of a molecule in our DFT code, with a search for lower electronic states (15 atoms): 43 s on 16 vCPUs (AMD EPYC).", "HSE06-D3(BJ) single point of a molecule in our DFT code, with a search for lower electronic states (15 atoms): 11 s on one H100.", "ωB97M-V single point of a molecule in our DFT code, with a search for lower electronic states (15 atoms): 27 s on one H100.", "HSE06-D3(BJ) single point of a molecule in our DFT code, with a search for lower electronic states (3 atoms): 17 s on one H200.", "ωB97M-V single point of a molecule in our DFT code, with a search for lower electronic states (3 atoms): 19 s on one H200.", "r²SCAN+rVV10 single point of the bulk crystal in our DFT code, with a search for lower electronic states (3 atoms): 8 s on 16 vCPUs (AMD EPYC).", "rev-vdW-DF2 single point of the bulk crystal in our DFT code, with a search for lower electronic states (3 atoms): 7 s on 16 vCPUs (AMD EPYC).", "RPBE single point of the bulk crystal in our DFT code, with a search for lower electronic states (3 atoms): 7 s on 16 vCPUs (AMD EPYC).", "HSE06-D3(BJ) single point of the bulk crystal in our DFT code, with a search for lower electronic states (3 atoms): 12 s on one H100."]}